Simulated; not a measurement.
{"fragment": "Br", "formula": "Br", "face": "Mo(110)", "about": "Part of a network of reactions for the thermal atomic layer deposition of Mo on itself. The slab was cut from the crystal at rev-vdW-DF2's lattice (a = 3.149 Å), and is 6.7 Å thick, with its lowest 50% of atoms held. In rev-vdW-DF2's tests of this slab with Cl, CO and an adatom, a finer k-mesh than the energies' moved an energy of adsorption by up to 0.03 eV (1.5%), a wider cell (where the site was the same) by 0.02 eV (0.8%), and more held layers by 0.02 eV (0.9%), where the percentages are of those energies' mean size. ", "method": "Plane-wave PAW DFT. rev-vdW-DF2 made the structures and vibrations, from starts that learned potentials proposed, and r²SCAN+rVV10, optB88-vdW and RPBE are single points on those structures. optB88-vdW is close kin to rev-vdW-DF2, so their agreement shows little, and RPBE has no dispersion, so it binds large fragments too weakly. A star marks what is adsorbed. Each fragment is alone in its cell on a clean face, where a film that grows is crowded and rough. Energies are electronic, with no zero-point energy unless they say so. The slab is Mo64, with its lowest 32 atoms held, in a cell of 1.12 nm² by 22.5 Å, with a dipole correction. Its k-mesh is 2×2 shifted for structures and 3×3 for energies, which are extrapolated from a Gaussian smearing of 0.2 eV. Each energy had a search for lower electronic states. rev-vdW-DF2's also tested for a magnet, and the other methods have spin only where it found one. Free molecules and solids were relaxed in rev-vdW-DF2 too, in cells and meshes of their own, and each method has one cutoff for them and the slab. Atoms count as bonded within 1.22 times the sum of their covalent radii plus 0.1 Å, and hollows of different stacking aren't told apart. Wavenumbers are with the slab held still, so by the reduced mass the stretch of a bond to one of its atoms is too low, by up to about half where that atom is much the lighter.", "search": "The learned potential PET-MAD relaxed 32 starts, which were made by docking it at random sites. Another learned potential relaxed 48 more starts. DFT relaxed 1 of the proposed structures.", "known_errors": ["Against 9 binding energies of H, O and small molecules on Ru, Rh and Ir, derived from measurements, the mean absolute error was 0.33 eV (29% of the mean size) in rev-vdW-DF2, 0.49 (43%) in r²SCAN+rVV10, 0.33 (29%) in optB88-vdW and 0.29 (25%) in RPBE. In rev-vdW-DF2, all of them were too strong. RPBE's error is mostly that of NH₃ and two alkanes, which it binds too weakly or not at all. In rev-vdW-DF2, 7 differences between them of over 0.2 eV (0.61 on average) were 25% off, and 100% had the right sign. So rev-vdW-DF2 missed our pass mark (0.2 eV and 25%, with differences under 50% off and 85% right in sign). Trends between faces are barely tested. No measured case had a halogen, a precursor or a large ligand, or was on Mo or a compound.", "A random 75 early fragments were searched again, about three times as hard and from another seed. In rev-vdW-DF2 that found a state over 0.1 eV lower (3% of a mean formation energy) in 6 of them, by at most 0.8 eV. The larger ones among them had had about 50 to 65 starts on PET-MAD, where later ones have 112."], "adsorption_energy_eV": {"reaction": "Br(g) → Br*", "unpaired_electrons_in_the_gas": 1, "rev-vdW-DF2": -4.06, "r²SCAN+rVV10": -4.24, "optB88-vdW": -4.02, "RPBE": -3.45, "range": "0.79 eV, 20% of their mean size (0.22 eV without RPBE)", "signs": "agree"}, "formation_energy_eV": {"reaction": "HBr(g) → Br* + 0.5 H2(g)", "rev-vdW-DF2": -2.37, "r²SCAN+rVV10": -2.55, "optB88-vdW": -2.39, "RPBE": -1.86, "range": "0.69 eV, 30% of their mean size (0.18 eV without RPBE)", "signs": "agree"}, "desorption": {"about": "Whole, by detailed balance with an ideal gas, assuming that every collision sticks with no barrier, on 15 sites a nm². It may react sooner. The adsorbate's atoms vibrate harmonically on a rigid slab, with imaginary modes and those under 50 cm⁻¹ raised to that, which understates the entropy of what is loosely bound.", "°C": [200, 300, 400], "rev-vdW-DF2_zero_point_change_on_adsorbing_eV": 0.02, "free_energy_of_adsorption_at_10_Pa_eV": {"rev-vdW-DF2": [-3.04, -2.83, -2.62], "r²SCAN+rVV10": [-3.22, -3.01, -2.81], "optB88-vdW": [-3.0, -2.79, -2.59], "RPBE": [-2.44, -2.23, -2.02]}, "log10_rate_constant_per_s": {"rev-vdW-DF2": [-28.4, -21.0, -15.8], "r²SCAN+rVV10": [-30.4, -22.6, -17.1], "optB88-vdW": [-28.0, -20.7, -15.5], "RPBE": [-22.0, -15.7, -11.2], "range": [8.4, 6.9, 5.9], "range_without_RPBE": [2.4, 1.9, 1.6]}}, "in_rev-vdW-DF2": {"bonded": "Br to 3 Mo", "bonds_to_the_slab_Å": {"Br1–Mo(s)": [2.63, 2.71, 2.71]}, "bader_charge_e": -0.51, "work_function_eV": {"clean": 4.84, "with_it": 4.72}, "d_band_centre_of_the_bonded_atoms_when_clean_eV": -0.21, "largest_move_of_a_slab_atom_Å": 0.12, "wavenumbers_cm-1": "86 89 159", "structure_Å": "Br1 0.00 0.00 2.10; Mo(s) -0.30 -1.72 0.03; Mo(s) -1.34 0.95 0.04; Mo(s) 1.52 0.86 0.03"}, "run_times": ["a search for a fragment's poses with the learned potential PET-MAD (65 atoms): 26 s on 16 vCPUs (AMD EPYC).", "relaxations with a learned potential, and not DFT (65 atoms): 5 s on one shared H100.", "rev-vdW-DF2 relaxation of a slab, 2 runs (64 to 65 atoms): 29 to 56 s each on 16 vCPUs (AMD EPYC).", "rev-vdW-DF2 single point on a slab, with a search for lower electronic states, 3 runs (64 to 65 atoms): 19 to 242 s each on 16 vCPUs (AMD EPYC).", "r²SCAN+rVV10 single point on a slab, with a search for lower electronic states, 2 runs (64 to 65 atoms): 123 s each on 16 vCPUs (AMD EPYC).", "optB88-vdW single point on a slab, with a search for lower electronic states, 2 runs (64 to 65 atoms): 37 to 56 s each on 16 vCPUs (AMD EPYC).", "RPBE single point on a slab, with a search for lower electronic states, 2 runs (64 to 65 atoms): 32 to 43 s each on 16 vCPUs (AMD EPYC).", "rev-vdW-DF2 force constants of an adsorbate by finite differences in the DFT code (65 atoms): 93 s on 16 vCPUs (AMD EPYC)."]}